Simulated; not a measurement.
{"formula": "RbPd(SO4)2", "space_group": "C2/m", "property": "effective masses", "method": {"name": "r²SCAN without spin–orbit coupling or phonons, as the bare bands' conductivity masses, averaged over each edge's carriers at 300 K", "program": "The DFT code and BoltzTraP2 26.3.1", "known_error": "We have no test on magnets or on bands as narrow as its holes', whose masses depend strongly on the functional, and whose real carriers often hop as small polarons."}, "notes": ["A carrier's mass is the harmonic mean over directions.", "The distance to the next band is the least at one k-point, among the states within 0.1 eV of the edge.", "The moments are held in their order, which a real crystal may have lost at 300 K. Another order, even of nearly the same energy, can halve or double a heavy mass.", "Values are capped at 50 mₑ. A heavier mass is only rough, and the interpolation's noise can make it far too light.", "The remaining notes are on the crystal's structure and ground state.", "r²SCAN can choose the wrong magnetic order, or give one to a crystal that really has none."], "caution": "Some of these results are doubtful; see the notes after them.", "values": {"electron_mass_mₑ": 2.2, "electron_masses_by_direction_mₑ": {"along b": 0.82, "along a": 5.8, "normal to the ab plane": "over 50"}, "electron_density_of_states_mass_mₑ": 4.5, "effective_density_of_conduction_states_at_300_K_per_cm3": 2.4e+20, "distance_to_the_next_conduction_band_of_its_spin_eV": 0.47, "hole_mass_mₑ": 8.8, "hole_masses_by_direction_mₑ": {"along b": 3.9, "along a": 12, "normal to the ab plane": "over 50"}, "hole_density_of_states_mass_mₑ": 8.5, "effective_density_of_valence_states_at_300_K_per_cm3": 6.2e+20, "distance_to_the_next_valence_band_of_its_spin_eV": 0.23}, "structure": {"cell": {"a": 8.393, "b": 5.16, "c": 8.264, "beta": 93.73}, "sites": [["Rb", "2a", 0, 0, 0], ["Pd", "2c", 0, 0, 0.5], ["S", "4i", 0.38, 0, 0.6884], ["O", "4i", 0.2651, 0, 0.5491], ["O", "4i", 0.3171, 0, 0.8478], ["O", "8j", 0.0122, 0.2644, 0.3187]], "relaxed_in": "r²SCAN", "starting_structure": "a calculated one from the Alexandria database"}, "ground_state": {"method": "r²SCAN", "program": "dft", "energy_above_hull_meV_per_atom": 0, "magnetic_order": "antiferromagnetic"}, "notes_on_the_results": {"notes": ["Electrons: 0.82 mₑ along b, 5.83 along a and 2900 normal to the ab plane, with a harmonic mean of 2.15. Their density-of-states mass, with all bands and valleys, is 4.48 mₑ. At the edge's own wavevector, the next band of its spin lies 0.56 eV higher. Among the states within 0.1 eV of the edge, that vertical distance falls to about 0.47 eV.", "Holes: 3.91 mₑ along b, 11.9 along a and 1300 normal to the ab plane, with a harmonic mean of 8.81. Their density-of-states mass, with all bands and valleys, is 8.47 mₑ. At the edge's own wavevector, the next band of its spin lies 0.29 eV lower. Among the states within 0.1 eV of the edge, that vertical distance falls to about 0.23 eV.", "The gap of these bands, 0.81 eV, is well under HSE06's, 2.15, so their edges may be other states than the real ones, or have other shapes.", "The magnetic cell is twice as large as the crystal's primitive cell. That folds the bands, so the next band can be the same one, brought from another wavevector.", "The remaining notes are on the crystal's structure and ground state.", "Without a U, the gap in r²SCAN of a compound with moments on an open d shell can be several times too narrow."]}, "run_times": {"this_property": ["r²SCAN single point with band energies, 6 runs (24 atoms, 120 k-points, spin-polarised): from 18 s (bands at 2 k-points) to 1.8 min (bands at 189 k-points) on 16 vCPUs (Intel Xeon), summing to 7.0 min.", "BoltzTraP2, band interpolation and Boltzmann transport (24 atoms, 8 bands, 467 irreducible k-points): 4 s on 4 vCPUs (AMD EPYC).", "Together these used 1.9 vCPU-hours."]}}